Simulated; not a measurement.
{"formula": "Ba4HfTi3O12", "space_group": "I4mm", "property": "a calculation that gave no result", "of": {"calculation": "a search for hops in a learned potential", "settings": {"ion": "Ba", "by": "interstitial"}}, "method": {"name": "a search for hops in a learned potential, for the crystal as relaxed in r²SCAN", "program": "UPET 0.3.1, and the DFT code"}, "notes": ["The remaining notes are on the crystal's structure and ground state.", "The gap in r²SCAN is typically 20 to 30% too narrow, by our tests."], "structure": {"cell": {"a": 8.061, "c": 8.185}, "sites": [["Ba", "8c", 0.2493, 0.2493, 0], ["Hf", "2a", 0, 0, 0.2527], ["Ti", "2a", 0, 0, 0.7507], ["Ti", "4b", 0, 0.5, 0.2377], ["O", "2a", 0, 0, 0.0001], ["O", "2a", 0, 0, 0.5129], ["O", "4b", 0, 0.5, 0.0154], ["O", "8d", 0.2496, 0, 0.7557], ["O", "8d", 0.2574, 0, 0.2584]], "relaxed_in": "r²SCAN", "starting_structure": "an ordered model of a disordered alloy, made by putting other elements into a structure from the Materials Project or the Crystallography Open Database and relaxing it with the learned potential PET-OMat"}, "ground_state": {"method": "r²SCAN", "program": "dft", "energy_above_hull_meV_per_atom": 8, "magnetic_order": "none"}, "notes_on_the_results": {"notes": ["No barrier is given for interstitial Ba in all three directions, since the search in the learned potential failed to reach the saddle of a hop that may decide the barrier, and a second search, in PET-OMat, gave no sound path either. So DFT had no sound path to calculate. The search ran in the learned potential PET-MAD, in a supercell of 80 atoms that repeats every 11.4 Å, with the crystal's lattice held. The interstitial and its saddles were then relaxed again in a cell of 320 atoms (16.1 Å), whose energies are given. The potential has no notion of charge. In PET-MAD the perfect supercell is slightly unstable: relaxed from small random shifts, its atoms end up to 0.14 Å from their sites, and its energy falls by 4.5 meV per atom, or 0.36 eV in all. The hops are those of the distorted supercell, with one of each kind standing for the rest. The interstitial can rest in several forms. Form A is a pair of Ba atoms 2.70 Å apart that share one Ba site. Form B, which is 0.05 eV higher, is at (0.04, 0.31, 0.95), with 4 O at 2.24 to 2.54 Å, 1 more O at 2.66 Å and 3 Ti at 2.77 to 3.14 Å. Form C, which is as low, is at (0.19, 0.50, 0.07), with 4 O at 2.25 to 2.56 Å and 3 Ti at 2.73 to 3.14 Å. Form D, which is 0.22 eV higher, is at (0.17, 0.22, 0.74), with 3 O at 2.23 to 2.42 Å, 1 more O at 2.65 Å and 2 Ti at 2.74 to 2.92 Å. Energies are counted from the interstitial's lowest form. The interstitial's lowest hops are one from form C to form C, in which 2 atoms move together, by 2.23 and 2.05 Å, with its saddle at 0.34 eV (0.78 in the smaller cell); one from form C to form B, of 2.25 Å, at 0.49 eV (0.75 in the smaller cell); one from form A to form C, in which 2 atoms move together, by 2.01 and 1.31 Å, at 0.70 eV; one from form B to form B, in which 2 atoms move together, by 2.42 and 1.79 Å, at 0.73 eV; one from form A to form B, in which 2 atoms move together, by 1.82 and 1.40 Å, at 0.74 eV. Of 16 candidate hops, 6 were followed to a saddle. Halfway along, and roughly relaxed by the potential in the smaller cell, 3 hops whose saddles weren't reached lie at 0.09 eV (though its saddle is probably over 0.21), 0.15 eV (though its saddle is probably over 0.21) and 0.16 eV (though its saddle is probably over 0.21). The search broke down there, so that is no result. The search was then repeated with PET-OMat as the potential. As the potential relaxes them, without DFT, the hops that it followed to a saddle cross the crystal in all three directions at 0.11 eV, which fails a check and may be far off. That figure doesn't count as a value. As the potential relaxes it, a form of the interstitial has equivalent places 0.6 Å apart, which the search counts as one. No saddle was sought for the step between them, so if the path needs that step, the barrier may be higher. Halfway along, and roughly relaxed by the potential in the smaller cell, 3 hops whose saddles weren't reached lie at 0.05 eV, 0.15 eV and 0.23 eV. The search broke down there, so that is no result. One of their bands had its highest image at 5.58 eV when given up, which is no result either. Every barrier, place, length and energy here, but the perfect crystal's, comes from structures that the learned potential relaxed and DFT didn't. Fixed settings of the search for hops, unless a run says otherwise: BFGS relaxes the defect's forms to 0.015 eV/Å or for 150 steps, whichever comes first. A band starts with 5 to 9 images between its ends, and has springs of 1 eV/Å² and the improved tangent. FIRE moves it to 0.3 eV/Å or for 25 steps, and then, with its top image climbing and looser limits for the others, to 0.04 eV/Å or for 80 steps. A band that passes a resting place is split there. A top image that hasn't settled is then moved on its own, by BFGS. A hop is given up if its ends relax to other places, if over 0.12 eV/Å is left on its top image, or if an atom jumps over 2.2 Å between images. In a larger cell BFGS relaxes each form and saddle to 0.01 eV/Å or for 110 steps, with a saddle kept from moving along its band. Any band still running 120 minutes into the search is stopped, and so is any relaxation at 180 minutes. Within one search, any second potential only recalculates the energies, with no atom moved, and its figures aren't given here."]}, "run_times": {"this_calculation": ["The learned potential PET-MAD, relaxations and nudged elastic bands for an interstitial's hops (81 atoms, at least 6 paths, minima and saddles relaxed again with 321 atoms): 32 min on 16 vCPUs (Intel Xeon).", "The learned potential PET-OMat, relaxations and nudged elastic bands for an interstitial's hops (81 atoms, at least 6 paths, minima and saddles relaxed again with 321 atoms): 18 min on 16 vCPUs (AMD EPYC).", "Together these used 14 vCPU-hours."]}}